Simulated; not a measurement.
{"film": "amorphous In–Ga–Zn oxide (In:Ga:Zn = 2:3:1)", "defect": "two H in an oxygen vacancy", "method": "Plane-wave PAW DFT in VASP 6.6.1, with the potentials In_d, Ga_d_GW, Zn, O and H, at 450 eV, in a periodic amorphous cell of about 72 metal atoms, made self-consistent at the one k-point (¼, ¼, ¼). Each run begins with a rough one in PBEsol, which in a charged cell gives a BRMIX warning, as it starts from neutral atoms. Every run is a single point at a structure that r²SCAN relaxed in our DFT code, in a cell that a learned potential had quenched. A defect's structure is a minimum from a search about one site. It needn't be the lowest there, nor its charge the stable one. The cell has one defect for about 100 O, and a uniform background cancels any charge. Its O are matched to the perfect film's by the least movement, which also names any vacant site, and a distance from the defect is from the nearest of that site and its H. r²SCAN and LAK are meta-GGAs, and HSE06 is a screened hybrid. A quadrupole coupling, as NMR sees it, is C_Q = eQV_zz/h, where V_zz is the largest principal value in size of the electric field gradient at the nucleus, with the atoms at rest and no spin. η is that tensor's asymmetry, from 0 to 1, and near 1 the sign of C_Q means little. Q is 2.85783 for ²H, −25.58 for ¹⁷O, 772 for ¹¹⁵In, 107 for ⁷¹Ga and 122 for ⁶⁷Zn, in mb (Pyykkö, Mol. Phys. 116, 1328, 2018), the last good to 8%. The cores are frozen, so their polarisation is left out. The atoms described are any H, any hydroxyl's O, the nearest metal to any H on metal and, where electrons are trapped, the nearby metal or pair of metals whose spheres gain most s electrons in r²SCAN. Beside an H, those must also match the metals that hold the electrons in our DFT code. If that leaves no O or no metal, the most changed one is added, which is that within 4 Å whose 1s level the defect moves most, up or down. In, Ga and Zn count as bonded to O within 2.65, 2.35 and 2.5 Å, and to H within 2.45, 2.2 and 2.25, and H to O within 1.3.", "film's_making": "The film is modelled by 8 cubic, periodic and stoichiometric cells of 174 atoms, with no surface and no hydrogen of their own. A learned potential cooled each from a melt, at 10 K/ps from 1,900 to 700 K, at no pressure. r²SCAN relaxed the cells to zero pressure, though a cube keeps a shear stress of about 1 GPa, and aged them: it put a vacancy (neutral, and +2) or a proton at each O, or a hydride beside each metal atom, relaxed, undid that and relaxed again, and kept any form that was over 0.04 eV lower with no O–O or metal–metal bond. A wider search can still find lower ones. A sputtered or ALD film isn't made so, and its structure may differ.", "known_errors": "Against PySCF's r²SCAN with all electrons in 11 small molecules, the gradients at In, Ga and Zn were on average 10 to 12% too small with the usual potentials, and 2 to 4% with semicore ones, which free the next s and p shells. With either they were about 4% too small at O, and 3% too large at H. In four cells of amorphous InGaZnO₄, semicore potentials raised In's by 10%, Ga's by 9% and Zn's by 4%. No value here is corrected for that. In five defects' cells with the usual potentials, a cutoff of 600 eV or four k-points moved an element's in r²SCAN by under 1% on average. No larger cell was tried, and no second code has repeated a film.", "lab_check": "Against seven measured couplings of Zn, Ga and O in crystalline oxides and hydroxides, r²SCAN's median miss was 20%, which misses our bar of 15%, LAK's 20% and HSE06's 18%. r²SCAN's were 20 to 26% too small at three Ga, 43% at the one Zn, and up to 17% too large at three O. With semicore potentials, which we tried afterwards, its median miss was 18%. We found none at In or H, or in a film.", "series": "Quadrupole couplings: pairs of H in oxygen vacancies in amorphous In–Ga–Zn oxide (In:Ga:Zn = 2:3:1)", "cell": {"name": "cell 3, site 127", "atoms_with_no_defect": "In24 Ga36 Zn12 O102", "side_Å": 12.95, "film's_density_g/cm³": 5.81}, "charge": "0", "hydrogen_is": "two H on metals", "metals_about_the_vacant_site_in_the_perfect_film": "InGa2Zn", "atoms_within_4_Å_of_the_defect_or_described_below,_by_their_numbers_in_this_cell,_xyz_in_Å": "the vacant site: 0.30 0.30 0.71; H 173: 0.00 0.00 0.00; H 174: 1.33 0.73 1.35; Ga 44: -1.45 0.04 -0.54; Ga 37: 0.50 2.01 1.74; In 4: 1.67 -0.93 -0.68; O 75: 2.03 3.09 0.96; O 126: -0.32 1.16 3.20; O 87: 0.32 -0.80 -2.37; O 92: -1.03 2.46 0.62; O 86: 0.52 -2.52 0.19; O 158: -2.48 0.28 1.02; O 153: 2.79 0.83 -1.02; Zn 67: -0.47 -0.70 3.22; O 171: -1.72 1.35 -1.84; O 103: 2.96 -1.71 0.85; O 143: -2.40 -1.46 -1.05; Ga 29: 2.31 2.64 -0.83; O 72: 3.41 0.00 3.53; O 74: 1.07 -1.86 3.06; O 166: 0.76 2.50 -1.77; Zn 62: 4.31 -0.61 1.89; Ga 50: -0.87 3.06 -1.16; In 2: 0.13 1.02 -3.34; O 94: 0.04 3.73 2.59; In 6: -1.18 -3.24 -0.68; Ga 40: 2.19 -1.09 4.30; Ga 24: 1.61 -2.97 1.62; Ga 46: -2.97 2.15 1.13; Ga 51: 2.66 4.24 2.22; In 12: -3.26 -1.60 1.60", "nuclei": [{"nucleus": "²H of atom 173", "is": "an H on metal", "neighbours_(and_how_many_O_each_metal_has)": "Ga at 1.55 Å (3 O), In at 2.03 Å (5 O); nearest O at 2.52 and 2.58 Å; H at 2.03 Å", "C_Q_MHz": {"r²SCAN": 0.089, "LAK": 0.092, "HSE06": 0.09}, "η": {"r²SCAN": 0.2, "LAK": 0.2, "HSE06": 0.19}}, {"nucleus": "²H of atom 174", "is": "an H on metal", "neighbours_(and_how_many_O_each_metal_has)": "Ga at 1.58 Å (4 O); nearest O at 2.49 and 2.52 Å; H at 2.03 Å", "C_Q_MHz": {"r²SCAN": 0.072, "LAK": 0.076, "HSE06": 0.073}, "η": {"r²SCAN": 0.04, "LAK": 0.04, "HSE06": 0.03}}, {"nucleus": "¹⁷O of atom 75", "is": "the most changed O within 4 Å", "neighbours_(and_how_many_O_each_metal_has)": "Ga at 1.82 Å (4 O), Ga at 1.86 Å (4 O), Ga at 2.03 Å (4 O)", "from_the_defect_Å": 2.49, "in_the_perfect_film": "Ga at 1.87 Å (4 O), Ga at 1.90 Å (4 O), Ga at 1.91 Å (5 O)", "moved_from_there_Å": 0.32, "in_the_perfect_film_in_r²SCAN": {"C_Q_MHz": 6.05, "η": 0.35}, "C_Q_MHz": {"r²SCAN": 5.72, "LAK": 5.32, "HSE06": 5.93}, "η": {"r²SCAN": 0.9, "LAK": 0.92, "HSE06": 0.91}}, {"nucleus": "⁷¹Ga of atom 44", "is": "the nearest metal to an H on metal", "neighbours": "O at 1.85, 1.87 and 1.88 Å; H at 1.55 Å; nearest metal Ga at 2.95 Å", "from_the_defect_Å": 1.55, "in_the_perfect_film": "O at 1.83, 1.88, 1.88 and 1.88 Å; nearest metal Ga at 3.01 Å", "moved_from_there_Å": 0.47, "in_the_perfect_film_in_r²SCAN": {"C_Q_MHz": 14.4, "η": 0.15}, "C_Q_MHz": {"r²SCAN": -19.5, "LAK": -19.4, "HSE06": -19.4}, "η": {"r²SCAN": 0.74, "LAK": 0.74, "HSE06": 0.75}}, {"nucleus": "⁷¹Ga of atom 37", "is": "the nearest metal to an H on metal", "neighbours": "O at 1.88, 1.95, 1.97 and 2.03 Å; H at 1.58 Å; nearest metal Ga at 2.99 Å", "from_the_defect_Å": 1.58, "in_the_perfect_film": "O at 1.85, 1.91, 1.92, 1.96 and 2.02 Å; nearest metal Zn at 2.90 Å", "moved_from_there_Å": 0.17, "in_the_perfect_film_in_r²SCAN": {"C_Q_MHz": -11.8, "η": 0.74}, "C_Q_MHz": {"r²SCAN": -29.3, "LAK": -29.2, "HSE06": -30.1}, "η": {"r²SCAN": 1.0, "LAK": 1.0, "HSE06": 0.99}}], "other_atoms_within_4_Å": {"columns": "the atom (and its neighbours), its distance from the defect in Å, C_Q in MHz in the perfect film in r²SCAN, the same here in r²SCAN, LAK and HSE06, and η here in r²SCAN", "rows": ["In 4 (5 O and 1 H, was 6 O) 2.03 224 255 254 269 0.15", "O 126 (Ga2Zn) 2.51 -4.42 4.57 4.18 4.78 0.34", "O 87 (In2Ga) 2.52 3.79 3.37 3.08 3.55 0.47", "O 92 (Ga4) 2.54 2.67 3.56 3.47 3.59 0.43", "O 86 (In2Ga) 2.58 4.38 4.87 4.44 5.16 0.49", "O 158 (InGa2) 2.69 3.81 5.04 4.73 5.28 0.47", "O 153 (InGa2) 2.79 5.75 6.14 5.70 6.38 0.40", "Zn 67 (4 O) 2.82 21.8 46.2 47.0 46.7 0.49", "O 171 (InGa3) 2.86 3.25 -2.71 -2.61 -2.78 0.82", "O 103 (InGaZn2) 2.98 -0.94 -1.13 -1.05 -1.24 0.85", "O 143 (InGa2, was In2Ga) 3.00 -2.14 -3.60 -3.44 -3.69 0.58", "Ga 29 (4 O) 3.06 12.7 -14.2 -14.1 -14.7 0.55", "O 72 (InGaZn) 3.11 4.49 4.51 4.17 4.66 0.14", "O 74 (Ga2Zn) 3.12 4.87 5.63 5.27 5.82 0.56", "O 166 (InGa2) 3.16 4.95 4.99 4.60 5.24 0.55", "Zn 62 (5 O) 3.32 20.7 20.4 21.0 20.5 0.58", "Ga 50 (5 O) 3.38 17.0 10.8 11.1 11.3 0.62", "In 2 (6 O) 3.49 -254 -254 -253 -266 0.08", "O 94 (Ga3) 3.49 4.16 4.73 4.47 4.90 0.36", "In 6 (6 O) 3.51 231 -267 -268 -282 0.42", "Ga 40 (4 O) 3.57 10.1 -8.6 -8.6 -8.9 0.70", "Ga 24 (5 O) 3.65 -11.5 9.9 9.9 10.3 0.51", "Ga 46 (5 O) 3.77 -14.6 10.5 10.5 10.9 0.61", "Ga 51 (4 O) 3.85 -11.7 -15.4 -15.5 -16.2 0.74", "In 12 (5 O, was 6 O) 3.97 -196 295 292 308 0.92"]}, "run_times": ["r²SCAN ground state, with core levels and field gradients, in VASP, 2 runs (174 to 175 atoms): 784 to 870 s each on 16 vCPUs (AMD EPYC).", "LAK ground state, with core levels and field gradients, in VASP (175 atoms): 1,002 s on 16 vCPUs (AMD EPYC).", "HSE06 ground state, with core levels and field gradients, in VASP (175 atoms): 2,976 s on 16 vCPUs (Intel Xeon)."]}